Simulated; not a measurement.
{"formula": "Ba6Sb2NSe", "space_group": "P2_1/c", "property": "electric field gradients and quadrupole couplings", "method": {"name": "r²SCAN+rVV10", "program": "dft", "known_error": "In our tests on 74 crystals, none a known magnet or with a U, 83 quadrupole couplings lay typically 10% from the measured ones, but small ones can be far off, and in four salts with nearly degenerate d orbitals Fe's Mössbauer splittings were mostly 1.6 to 3 times too large."}, "notes": ["The gradients are for atoms at rest. Vzz is the tensor's principal value of largest size. A coupling is the size of eQVzz/h, for the isotope's tabulated quadrupole moment Q (Stone, IAEA, INDC(NDS)-0833, 2021). A site's number counts its element's sites in the structure's order.", "Spin–orbit coupling is left out, which can move the gradients at and beside Sb. In our tests it moved some heavy elements' by next to nothing, and Bi's in Bi₂Se₃ by over half.", "At Ba1, Ba2, Ba3, N and Se, a coarser mesh of k-points may change the gradient by up to a quarter, or by 0.04 × 10²¹ V/m² where it is small.", "The gradients are those of the magnetic state, whose order, uneven filling of the orbitals or slight distortion can give a site a gradient or an asymmetry that the structure's symmetry forbids. Where it makes a site's atoms differ, the largest is given. An NQR line leaves out the hyperfine field of that order, which would split it."], "caution": "Some of these results are doubtful; see the notes after them.", "values": {"sites": {"Ba1": {"Vzz_1e21_V_per_m2": -16.4, "asymmetry": 0.54, "isotope": "137Ba", "quadrupole_coupling_size_MHz": 93.3, "highest_NQR_line_MHz": 48.9}, "Ba2": {"Vzz_1e21_V_per_m2": -14.4, "asymmetry": 0.26, "isotope": "137Ba", "quadrupole_coupling_size_MHz": 82.1, "highest_NQR_line_MHz": 41.5}, "Ba3": {"Vzz_1e21_V_per_m2": -16.8, "asymmetry": 0.73, "isotope": "137Ba", "quadrupole_coupling_size_MHz": 95.7, "highest_NQR_line_MHz": 51.9}, "Sb": {"Vzz_1e21_V_per_m2": -3.55, "asymmetry": 0.51, "Vzz_axis": "towards a neighbouring Ba", "isotope": "121Sb", "quadrupole_coupling_size_MHz": 46.6, "highest_NQR_line_MHz": 13.4}, "N": {"Vzz_1e21_V_per_m2": -1.28, "asymmetry": 0.59, "isotope": "14N", "quadrupole_coupling_size_MHz": 0.63, "highest_NQR_line_MHz": 0.565}, "Se": {"Vzz_1e21_V_per_m2": -3.82, "asymmetry": 0.92}}}, "structure": {"cell": {"a": 7.645, "b": 8.736, "c": 13.674, "beta": 124.06}, "sites": [["Ba", "4e", 0.1124, 0.2132, 0.4481], ["Ba", "4e", 0.2479, 0.6739, 0.45], ["Ba", "4e", 0.3292, 0.0328, 0.2292], ["Sb", "4e", 0.2061, 0.0892, 0.7482], ["N", "2a", 0, 0, 0], ["Se", "2d", 0.5, 0, 0.5]], "relaxed_in": "r²SCAN+rVV10", "starting_structure": "a calculated one from the Alexandria database"}, "ground_state": {"method": "r²SCAN+rVV10", "program": "dft", "energy_above_hull_meV_per_atom": 100, "magnetic_order": "ferromagnetic", "kind_of_order_is_decided_in_this_method": false}, "notes_on_the_results": {"notes": ["By Löwdin's projections, Sb's p orbital along the axis of Vzz holds 1.31 electrons, and the two across it 1.32 each on average. These counts move charge from anions to cations, so they compare only between sites with like neighbours, and to about 0.03 electron. In our tests an imbalance of under 0.2 electron followed the gradient poorly.", "Where the asymmetry is near 1, Vzz's sign and axis say little.", "The remaining notes are on the crystal's structure and ground state.", "The magnetic order is undecided, since a rougher run with opposed spins, which are slight within the atomic spheres, ended near or below parallel spins and wasn't followed up. DFT often gives a metal weak moments that the real one lacks, so this one's may not be real."]}, "run_times": {"this_property": ["r²SCAN+rVV10 single point with electric field gradients, 2 runs (20 atoms, spin-polarised): 1.8 min (120 k-points) and 2.9 min (252 k-points) on 16 vCPUs (Intel Xeon).", "r²SCAN+rVV10 single point (20 atoms, 120 k-points, spin-polarised): 3.0 min on 16 vCPUs (Intel Xeon).", "Together these used 2.1 vCPU-hours."]}}